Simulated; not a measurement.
{"fragment": "CH3CNCH2", "formula": "C3H5N", "face": "δ-Ni₂Si(100)", "about": "Part of a network of reactions for the thermal atomic layer deposition of Ni2Si on itself. The slab was cut from the crystal at rev-vdW-DF2's lattice (a = 5.016, b = 3.715, c = 7.040 Å), and is 6.9 Å thick, with its lowest 44% of atoms held and Ni outermost. In rev-vdW-DF2 it had the lowest surface energy, by only 1 to 3%, of 57 endings of 9 low-index faces that aren't polar, each in its smallest cell, at chemical potentials midway between those of the film's equilibria with its two neighbouring solids. In rev-vdW-DF2's tests of this slab with Cl, CO and an adatom, a finer k-mesh than the energies' moved an energy of adsorption by up to 0.007 eV (0.5%), a wider cell (where the site was the same) by 0.009 eV (0.7%), and more held layers by 0.07 eV (5.0%), where the percentages are of those energies' mean size. The film is taken to be this form of the crystal, though it may grow in another, or be amorphous.", "method": "Plane-wave PAW DFT. rev-vdW-DF2 made the structures and vibrations, from starts that learned potentials proposed, and r²SCAN+rVV10, optB88-vdW and RPBE are single points on those structures. optB88-vdW is close kin to rev-vdW-DF2, so their agreement shows little, and RPBE has no dispersion, so it binds large fragments too weakly. A star marks what is adsorbed. Each fragment is alone in its cell on a clean face, where a film that grows is crowded and rough. Energies are electronic, with no zero-point energy unless they say so. The slab is Ni48Si24, with its lowest 32 atoms held, in a cell of 1.05 nm² by 25 Å, with a dipole correction. Its k-mesh is 2×2 shifted for structures and 3×3 for energies, which are extrapolated from a Gaussian smearing of 0.2 eV. Each energy had a search for lower electronic states. rev-vdW-DF2's also tested for a magnet, and the other methods have spin only where it found one. Free molecules and solids were relaxed in rev-vdW-DF2 too, in cells and meshes of their own, and each method has one cutoff for them and the slab. Atoms count as bonded within 1.22 times the sum of their covalent radii plus 0.1 Å, and hollows of different stacking aren't told apart. Wavenumbers are with the slab held still, so by the reduced mass the stretch of a bond to one of its atoms is too low, by up to about half where that atom is much the lighter.", "search": "The learned potential PET-MAD relaxed 112 starts, which were made by docking it at random sites. It then tried 64 changes to the lowest. Another learned potential relaxed 144 more starts. DFT relaxed 5 of the proposed structures.", "known_errors": ["Against 9 binding energies of H, O and small molecules on Ru, Rh and Ir, derived from measurements, the mean absolute error was 0.33 eV (29% of the mean size) in rev-vdW-DF2, 0.49 (43%) in r²SCAN+rVV10, 0.33 (29%) in optB88-vdW and 0.29 (25%) in RPBE. In rev-vdW-DF2, all of them were too strong. RPBE's error is mostly that of NH₃ and two alkanes, which it binds too weakly or not at all. In rev-vdW-DF2, 7 differences between them of over 0.2 eV (0.61 on average) were 25% off, and 100% had the right sign. So rev-vdW-DF2 missed our pass mark (0.2 eV and 25%, with differences under 50% off and 85% right in sign). Trends between faces are barely tested. No measured case had a halogen, a precursor or a large ligand, or was on Mo or a compound.", "A random 75 early fragments were searched again, about three times as hard and from another seed. In rev-vdW-DF2 that found a state over 0.1 eV lower (3% of a mean formation energy) in 6 of them, by at most 0.8 eV. The larger ones among them had had about 50 to 65 starts on PET-MAD, where later ones have 112."], "formation_energy_eV": {"reaction": "3 CH4(g) + NH3(g) → CH3CNCH2* + 5 H2(g)", "rev-vdW-DF2": 3.19, "r²SCAN+rVV10": 3.51, "optB88-vdW": 3.19, "RPBE": 4.42, "range": "1.23 eV, 34% of their mean size (0.32 eV without RPBE)", "signs": "agree"}, "in_rev-vdW-DF2": {"bonded": "C to 1 Ni (×2); N to 1 Ni", "bonds_to_the_slab_Å": {"C1–Ni(s)": [2.01], "N4–Ni(s)": [1.89], "C5–Ni(s)": [1.89]}, "own_bonds_Å": {"C1–H2": 1.09, "C1–H3": 1.09, "C1–N4": 1.36, "N4–C5": 1.29, "C5–C6": 1.5, "C6–H7": 1.1, "C6–H8": 1.1, "C6–H9": 1.1}, "bader_charge_e": -0.21, "bader_charges_e": {"C1": 0.35, "H2": 0.07, "H3": 0.06, "N4": -1.28, "C5": 0.49, "C6": 0.02, "H7": 0.01, "H8": 0.04, "H9": 0.04}, "work_function_eV": {"clean": 4.95, "with_it": 4.15}, "d_band_centre_of_the_bonded_atoms_when_clean_eV": -1.34, "largest_move_of_a_slab_atom_Å": 0.34, "wavenumbers_cm-1": "44 92 105 150 174 250 310 379 406 628 641 832 875 968 1065 1076 1095 1327 1405 1415 1421 1599 2926 2990 3001 3012 3090", "poses_and_their_eV_above_it_on_the_structures_mesh": [["C to 1 Ni (×2); N to 1 Ni", 0.0], ["C to 1 Ni (×2)", 0.04], ["C to 1 Ni; N to 1 Ni; C to 2 Ni", 0.23], ["C to 1 Ni; N to 1 Ni; C to 1 Ni and 1 Si", 0.37]], "structure_Å": "C1 0.00 0.00 2.12; H2 0.95 0.32 2.56; H3 -0.46 -0.92 2.49; N4 -0.79 0.96 1.57; C5 -1.77 1.79 1.64; C6 -2.35 2.11 3.00; H7 -1.79 1.61 3.81; H8 -3.40 1.78 3.02; H9 -2.35 3.19 3.15; Ni(s) 0.08 0.14 0.12; Ni(s) -2.43 2.59 0.05"}, "run_times": ["a search for a fragment's poses with the learned potential PET-MAD (81 atoms): 456 s on 16 vCPUs (AMD EPYC).", "relaxations with a learned potential, and not DFT (81 atoms): 17 s on one shared H100.", "rev-vdW-DF2 relaxation of a slab, 6 runs (72 to 81 atoms): 23 to 130 s each on 16 vCPUs (AMD EPYC, Intel Xeon).", "rev-vdW-DF2 single point on a slab, with a search for lower electronic states, 4 runs (72 to 81 atoms): 17 to 250 s each on 16 vCPUs (AMD EPYC).", "r²SCAN+rVV10 single point on a slab, with a search for lower electronic states, 2 runs (72 to 81 atoms): 100 to 143 s each on 16 vCPUs (AMD EPYC).", "optB88-vdW single point on a slab, with a search for lower electronic states, 2 runs (72 to 81 atoms): 37 to 107 s each on 16 vCPUs (AMD EPYC, Intel Xeon).", "RPBE single point on a slab, with a search for lower electronic states, 2 runs (72 to 81 atoms): 30 to 94 s each on 16 vCPUs (AMD EPYC, Intel Xeon).", "rev-vdW-DF2 force constants of an adsorbate by finite differences in the DFT code, 2 runs (81 atoms): 453 to 796 s each on 16 vCPUs (AMD EPYC, Intel Xeon)."]}